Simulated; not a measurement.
{"formula": "FeS2O6", "space_group": "P-1", "property": "altermagnetism and spin splitting", "method": {"name": "r²SCAN+U (U = 2.5 eV on Fe)", "program": "dft", "known_error": "Its classing of a given order agreed with a second analysis for all 137 antiferromagnets in our tests, so it is as sure as the calculated order and structure."}, "notes": ["The remaining notes are on the crystal's structure and ground state.", "In our tests on oxides, the gap in r²SCAN with a U missed measured ones by 0.5 eV on average, and was about as often too wide as too narrow.", "r²SCAN+U can choose the wrong magnetic order, or give one to a crystal that really has none."], "structure": {"cell": {"a": 6.4, "b": 6.517, "c": 6.79, "alpha": 94.1, "beta": 113.14, "gamma": 90.17}, "sites": [["Fe", "2i", 0.1126, 0.3531, 0.2089], ["S", "2i", 0.0712, 0.8602, 0.2977], ["S", "2i", 0.3385, 0.6282, 0.6704], ["O", "2i", 0.0383, 0.6727, 0.144], ["O", "2i", 0.1678, 0.0292, 0.2264], ["O", "2i", 0.2036, 0.7051, 0.7891], ["O", "2i", 0.2457, 0.4326, 0.5461], ["O", "2i", 0.3372, 0.7906, 0.5126], ["O", "2i", 0.4228, 0.3817, 0.1864]], "relaxed_in": "r²SCAN+U (U = 2.5 eV on Fe)", "starting_structure": "a calculated one from the Alexandria database"}, "values": {"is_altermagnet": false, "largest_spin_moment_within_a_sphere_μB": 3.47}, "ground_state": {"method": "r²SCAN+U", "program": "dft", "energy_above_hull_meV_per_atom": 71, "magnetic_order": "antiferromagnetic"}, "notes_on_the_results": {"notes": ["In the calculated order, spins are parallel out to 4.98 Å, and opposed in all of the Fe–Fe pairs at 5.12 Å and in all at 5.23 Å. The real crystal's pattern can be another.", "It isn't an altermagnet, since a translation takes one spin's atoms to the other's, which makes the two spins' bands the same at every k-point. None of the orders that were searched is one."]}}